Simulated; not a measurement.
{"step": "Ta(N(CH3)2)* → Ta* + N(CH3)2*", "face": "TaSi₂(10-12)", "about": "Part of a network of reactions for the thermal atomic layer deposition of TaSi2 on itself. The slab was cut from the crystal at rev-vdW-DF2's lattice (a = 4.800, c = 6.586 Å), and is 7.6 Å thick, with its lowest 52% of atoms held and Si outermost. In rev-vdW-DF2 it had the lowest surface energy of 24 endings of 6 low-index faces that aren't polar, each in its smallest cell, at chemical potentials midway between those of the film's equilibria with its two neighbouring solids. In rev-vdW-DF2's tests of this slab with Cl, CO and an adatom, a finer k-mesh than the energies' moved an energy of adsorption by up to 0.009 eV (0.6%), a wider cell (where the site was the same) by 0.01 eV (0.7%), and more held layers by 0.06 eV (3.8%), where the percentages are of those energies' mean size.", "method": "Plane-wave PAW DFT in our DFT code. rev-vdW-DF2 made the structures and vibrations, from starts that learned potentials proposed, and r²SCAN+rVV10, optB88-vdW and RPBE are single points on those structures. optB88-vdW is close kin to rev-vdW-DF2, so their agreement shows little, and RPBE has no dispersion, so it binds large fragments too weakly. A star marks what is adsorbed. Each fragment is alone in its cell on a clean face, where a film that grows is crowded and rough. Energies are electronic, with no zero-point energy unless they say so. The slab is Ta27Si60, with its lowest 45 atoms held, in a cell of 1.53 nm² by 25 Å, with a dipole correction. Its k-mesh is 2×2 shifted for structures and 3×3 shifted for energies, which are extrapolated from a Gaussian smearing of 0.2 eV. Each energy had a search for lower electronic states. rev-vdW-DF2's also tested for a magnet, and the other methods have spin only where it found one. Wavenumbers are with the slab held still, so by the reduced mass the stretch of a bond to one of its atoms is too low, by up to about half where that atom is much the lighter. Reactants and products are each at their lowest found, and apart, from runs that aren't among those timed here. Atoms count as bonded within 1.22 times the sum of their covalent radii plus 0.1 Å, and hollows of different stacking aren't told apart.", "search": "The learned potential PET-MAD began 18 scans and 40 guesses with the bonds half made, and refined the lowest, which it also tried at 24 other places. Another learned potential climbed from 32 copies of the lowest tops. DFT tried 3 of the lowest paths, and a lower one may exist. Moves between sites and conformers are taken to be faster than the step. One calculator jumped between all these structures, which is the likely cause of any warning on its trajectory's energy.", "known_errors": ["Against 15 barriers of small molecules on Ru, Rh, Ir and NiAl, derived from measurements (three are those of functionals that match molecular beams, one of them RPBE), the mean absolute error was 0.41 eV (46% of the mean size) in rev-vdW-DF2, 0.50 (55%) in r²SCAN+rVV10, 0.35 (39%) in optB88-vdW and 0.16 (18%) in RPBE. On average rev-vdW-DF2 put the 7 from the gas 0.56 eV (77%) too low, the 5 splittings on the surface 0.29 eV (31%) too low and the 3 recombinations 0.28 eV (22%) too high. In rev-vdW-DF2, 29 differences between them of over 0.2 eV (0.87 on average) were 58% off, and 86% had the right sign. So rev-vdW-DF2 missed our pass mark (0.2 eV and 25%, with differences under 50% off and 85% right in sign). RPBE met it. Trends between faces are barely tested. No measured case had a halogen, a precursor or a large ligand, or was on Mo or a silicide.", "In all 26 whole reactions that were checked against tabulated enthalpies (of metal halides, carbonyls and RuO₄), all four methods put the way from the gaseous precursor to the film too far uphill, by a mean 1.6 to 1.9 eV a molecule (47% to 57% of the mean size). Their spread doesn't show this error, and how it's shared among the steps is unknown.", "A random 162 steps were searched again on PET-MAD alone, about three times as hard and from another seed. In rev-vdW-DF2 its top was over 0.1 eV lower (about 14% of a typical barrier) in 24, and that much higher in 11. Only 10 of the lower ones were converged saddles that lead to the products, and those were at most 0.5 eV lower.", "As a test of the program alone, VASP made r²SCAN+rVV10 single points on the same structures for 1099 steps of smaller fragments without spin. Its barriers differed from our DFT code's by a mean 0.004 eV (0.6% of their mean size), and by at most 0.03."], "outcome": "The top is a saddle that was converged on DFT's forces, with a negative curvature along its mode. DFT relaxations from its two sides gave the structures before and after it. Those could stop at 0.05 eV/Å, so either may be a shelf and no true minimum.", "top_above_the_reactants_eV": {"rev-vdW-DF2": 1.22, "r²SCAN+rVV10": 1.17, "optB88-vdW": 1.2, "RPBE": 1.41, "range": "0.24 eV, 19% of their mean size (0.05 eV without RPBE)"}, "reaction_energy_eV": {"rev-vdW-DF2": 0.64, "r²SCAN+rVV10": 0.67, "optB88-vdW": 0.67, "RPBE": 1.09, "range": "0.45 eV, 59% of their mean size (0.03 eV without RPBE)", "signs": "agree"}, "rates": {"about": "By transition-state theory, at kT/h over the highest in free energy of the top and the two sides, with no tunnelling, diffusion or count of equivalent paths. Where two fragments meet, a constant is per site, and is to be multiplied by both coverages. The adsorbate's atoms vibrate harmonically on a rigid slab, with imaginary modes and those under 50 cm⁻¹ raised to that, which understates the entropy of what is loosely bound.", "°C": [200, 300, 400], "forward": {"rev-vdW-DF2_zero_point_change_to_the_top_eV": 0.01, "rev-vdW-DF2_prefactor_over_the_top_at_300_°C_per_s": "3.8e+11", "log10_rate_constant_per_s": {"rev-vdW-DF2": [-1.5, 0.8, 2.4], "r²SCAN+rVV10": [-1.0, 1.2, 2.7], "optB88-vdW": [-1.3, 1.0, 2.5], "RPBE": [-3.6, -1.0, 0.9], "range": [2.6, 2.2, 1.8], "range_without_RPBE": [0.5, 0.4, 0.3]}}, "backward": {"rev-vdW-DF2_zero_point_change_to_the_top_eV": -0.03, "rev-vdW-DF2_prefactor_over_the_top_at_300_°C_per_s": "1.9e+13", "log10_rate_constant_per_s": {"rev-vdW-DF2": [7.4, 8.5, 9.2], "r²SCAN+rVV10": [8.2, 9.1, 9.8], "optB88-vdW": [8.0, 9.0, 9.6], "RPBE": [10.1, 10.7, 11.1], "range": [2.7, 2.2, 1.9], "range_without_RPBE": [0.8, 0.6, 0.6]}}}, "in_rev-vdW-DF2": {"apart": {"Ta(N(CH3)2)*": "Ta to 5 Si and 2 Ta", "Ta*": "Ta to 5 Si and 2 Ta", "N(CH3)2*": "N to 1 Si and 1 Ta"}, "along_the_path": {"before": {"eV_against_the_top_on_the_structures_mesh": -0.31, "parting_Ta1–N6_Å": 2.28, "bonded": "Ta to 5 Si and 3 Ta; N to 1 Si"}, "top": {"eV_against_the_top_on_the_structures_mesh": 0.0, "parting_Ta1–N6_Å": 3.13, "bonded": "Ta to 6 Si and 3 Ta; N to 1 Si"}, "after": {"eV_against_the_top_on_the_structures_mesh": -0.16, "parting_Ta1–N6_Å": 3.78, "bonded": "Ta to 6 Si and 3 Ta; N to 1 Si"}}, "at_the_top": {"bonds_to_the_slab_Å": {"Ta1–Si(s)": [2.36, 2.48, 2.52, 2.67, 2.82, 3.23], "Ta1–Ta(s)": [2.77, 3.06, 3.44], "N6–Si(s)": [1.76]}, "own_bonds_Å": {"C2–N6": 1.46, "N6–C7": 1.46}, "bader_charge_e": -0.1, "bader_charges_e": {"Ta1": 0.58, "C2": 0.33, "N6": -1.4, "C7": 0.33}, "work_function_eV": {"clean": 4.94, "with_it": 4.39}, "d_band_centre_of_the_bonded_atoms_when_clean_eV": 0.56, "largest_move_of_a_slab_atom_Å": 0.92, "wavenumbers_cm-1": "48i 72 79 106 151 162 177 221 263 271 288 519 930 1038 1072 1117 1141 1236 1388 1410 1420 1433 1439 1459 2890 2892 2945 2952 3001 3006", "structure_Å": "Ta1 0.00 0.00 -0.10; C2 -2.05 -1.01 3.06; H3 -2.57 -0.21 2.52; H4 -2.81 -1.64 3.56; H5 -1.42 -0.56 3.84; N6 -1.23 -1.80 2.14; C7 -0.50 -2.88 2.80; H8 0.15 -3.40 2.08; H9 -1.19 -3.61 3.26; H10 0.13 -2.47 3.61; Ta(s) 1.44 0.10 -3.22; Si(s) -0.96 -0.94 -2.41; Si(s) -0.22 1.75 -1.67; Ta(s) 0.85 -2.57 -1.54; Ta(s) -2.65 0.42 -0.79; Si(s) 2.42 -0.63 -0.42; Si(s) 2.10 1.88 -0.15; Si(s) -1.56 -1.86 0.41; Si(s) -1.65 2.77 0.11"}}, "notes_on_the_results": {"doubts": ["The top moves an atom of the slab by 0.92 Å, so it doesn't simply lie on the face as that was cut."]}, "run_times": ["a search for a fragment's poses with the learned potential PET-MAD (97 atoms): 1,609 s on 16 vCPUs (Intel Xeon).", "a search for a step's saddles with the learned potential PET-MAD (97 atoms): 1,664 s on 16 vCPUs (Intel Xeon).", "rev-vdW-DF2 search for a saddle and its ends in our DFT code, with the learned potential PET-MAD choosing the steps, 2 runs (97 atoms): 758 to 904 s each on 16 vCPUs (AMD EPYC).", "rev-vdW-DF2 relaxation of a slab in our DFT code (87 atoms): 36 s on 16 vCPUs (AMD EPYC).", "rev-vdW-DF2 single point on a slab in our DFT code, with a search for lower electronic states, 3 runs (87 to 97 atoms): 24 to 444 s each on 16 vCPUs (AMD EPYC, Intel Xeon).", "r²SCAN+rVV10 single point on a slab in our DFT code, with a search for lower electronic states, 2 runs (87 to 97 atoms): 135 to 247 s each on 16 vCPUs (AMD EPYC).", "optB88-vdW single point on a slab in our DFT code, with a search for lower electronic states, 2 runs (87 to 97 atoms): 43 to 65 s each on 16 vCPUs (AMD EPYC).", "RPBE single point on a slab in our DFT code, with a search for lower electronic states, 2 runs (87 to 97 atoms): 48 to 70 s each on 16 vCPUs (AMD EPYC).", "searches for saddles and their ends with a learned potential, and not DFT (97 atoms): 28 s on one shared H100.", "rev-vdW-DF2 force constants of an adsorbate by finite differences in our DFT code, 2 runs (97 atoms): 746 to 931 s each on 16 vCPUs (AMD EPYC, Intel Xeon)."]}